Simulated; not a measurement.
{"formula": "ScIr", "space_group": "Pm-3m", "property": "relaxed structure and ground state", "method": {"name": "r²SCAN", "program": "ABINIT 10.8.3", "in_general": "The crystal is relaxed with density functional theory in ABINIT, a plane-wave PAW code, using r²SCAN, a meta-GGA functional, with spin. DFT starts from a learned potential's guess (PET-MAD or PET-OMat) where that lies near the starting structure, and from the starting structure too where the guess goes far. A few collinear magnetic orders are tried wherever a moment survives, and the relaxation keeps the starting symmetry unless such an order lowers it. All this is at 0 K, for perfectly ordered crystals, without zero-point energy, spin–orbit coupling, a Hubbard U or long-range dispersion forces. ABINIT's PAW files are the JTH set, which was made with PBE."}, "values": {"volume_Å3_per_atom": 16.6, "density_g_per_cm3": 11.86, "formation_energy_eV_per_atom": -1.133, "band_gap_eV": 0.0, "magnetic_order": "none"}, "structure": {"cell": {"a": 3.214}, "sites": [["Sc", "1a", 0, 0, 0], ["Ir", "1b", 0.5, 0.5, 0.5]], "relaxed_in": "r²SCAN", "starting_structure": "a measured one from the Crystallography Open Database", "before_relaxation": {"space_group": "Pm-3m", "cell": {"a": 3.206}, "sites": [["Sc", "1a", 0, 0, 0], ["Ir", "1b", 0.5, 0.5, 0.5]]}}, "measured": ["Measured at an unlisted temperature: a = 3.206 Å (Transactions of the Metallurgical Society of AIME 224, 1082, 1962; COD 1537629). The relaxed volume is 0.8% larger."], "notes_on_the_results": {"notes": ["Relaxed ScIr: space group Pm-3m, 2 atoms in the primitive cell, 16.60 Å³ per atom, 11.86 g/cm³", "Neighbours: Sc has 8 Ir at 2.78 Å and 6 Sc at 3.21 Å. Ir has 8 Sc at 2.78 Å and 6 Ir at 3.21 Å.", "Formation energy: −1.133 eV per atom, from hcp Sc (space group P6_3/mmc, ferromagnetic in r²SCAN, unlike the real metal; the moments lower it by about 40 meV per atom) and fcc Ir (space group Fm-3m).", "Magnetism: no moments. No lower state came from starting with parallel spins. The first, coarse run had moments, which died in the relaxation.", "Band gap (r²SCAN): none, as the valence and conduction bands overlap, by at least 0.61 eV. The density of states at the Fermi level, averaged over about 0.1 eV, is 0.19 per eV per atom."]}, "run_times": {"this_calculation": ["ABINIT, r²SCAN single point, 3 runs (2 atoms, light settings): from 28 s (1,372 k-points) to 60 s (1,372 k-points, spin-polarised) on 16 vCPUs, summing to 2.0 min.", "The learned potential PET-OMat, finite-difference Hessian to precondition DFT's relaxation, 3 runs (2 atoms): 4 s each on 4 vCPUs (AMD EPYC), summing to 12 s.", "ABINIT, r²SCAN relaxation, 3 runs (2 atoms): from 63 s to 71 s (both of those: 1,372 k-points, spin-polarised, 1 step) on 16 vCPUs, summing to 3.3 min.", "ABINIT, r²SCAN single point with band energies (2 atoms, 1,372 k-points, bands at 521 k-points): 67 s on 16 vCPUs (Intel Xeon).", "Together these used 1.7 vCPU-hours."]}}